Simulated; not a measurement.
{"formula": "La2Cu3GaAl4", "space_group": "P-4m2", "property": "Bader charges", "method": {"name": "r²SCAN, with Bader's analysis of the density", "program": "our DFT code", "known_error": "In our tests on over 100 crystals, our DFT code's and VASP's mean charges of an element differed by 0.01 e in the median, and by about 0.3 e at most, in perchlorates, where our DFT code's match a calculation with all the electrons."}, "notes": ["Sites are numbered by element in the order of the structure's list, and are given only where an element's atoms differ by 0.05 e or more.", "A Bader charge is not an oxidation state: in a salt it's usually smaller, and in an alloy it also counts how the atoms share the space.", "Our own script averages the atoms' charges, and gives any maximum of the density on a bond between two like atoms of a non-metal or metalloid to those atoms.", "Electrons between the atoms, as in an electride, count as an atom's unless the density has a maximum there."], "structure": {"cell": {"a": 4.278, "c": 10.39}, "sites": [["La", "2g", 0, 0.5, 0.2506], ["Cu", "1a", 0, 0, 0], ["Cu", "2g", 0, 0.5, 0.6265], ["Ga", "1b", 0.5, 0.5, 0], ["Al", "1c", 0.5, 0.5, 0.5], ["Al", "1d", 0, 0, 0.5], ["Al", "2g", 0, 0.5, 0.8633]], "relaxed_in": "r²SCAN", "starting_structure": "a calculated one from the Alexandria database"}, "values": {"mean_charges_e": {"La": 1.44, "Cu": -1.73, "Ga": -1.35, "Al": 0.91}, "charges_of_unlike_sites_e": {"Cu1": -1.09, "Cu2": -2.05, "Al1": 0.97, "Al2": 0.97, "Al3": 0.86}, "mean_basin_volumes_Å3": {"La": 22.4, "Cu": 23.4, "Ga": 24.2, "Al": 12.8}}, "ground_state": {"method": "r²SCAN", "program": "our DFT code", "energy_above_hull_meV_per_atom": 45, "magnetic_order": "none"}, "run_times": {"this_property": ["Our DFT code, r²SCAN single point with Bader charges (10 atoms, 486 k-points): 49 s on 4 vCPUs (AMD EPYC)."]}}